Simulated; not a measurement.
{"formula": "CoTi2O5", "space_group": "C2/c", "property": "band gap", "method": {"name": "HSE06, without phonons or spin–orbit coupling", "program": "dft", "known_error": "In our tests on 44 magnetic insulators of 3d metals, HSE06 missed the measured gap, mostly an edge of absorption, by 0.7 eV on average, and was usually too wide."}, "notes": ["Whether the gap is direct is judged in the zone of the magnetic cell, which is twice as large as the crystal's primitive cell and folds its bands.", "Excitations within a partly filled d shell can absorb light far below this gap.", "The remaining notes are on the crystal's structure and ground state.", "r²SCAN+U can choose the wrong magnetic order, or give one to a crystal that really has none."], "values": {"band_gap_eV": 3.11, "gap_type": "indirect", "least_direct_gap_eV": 3.27, "sizes_of_the_largest_moments_within_atomic_spheres_μB": {"Co": 2.63}}, "structure": {"cell": {"a": 10.023, "b": 5.147, "c": 7.046, "beta": 110.52}, "sites": [["Co", "4a", 0, 0, 0], ["Ti", "8f", 0.1333, 0.4846, 0.2182], ["O", "4e", 0, 0.2163, 0.25], ["O", "8f", 0.086, 0.3569, 0.944], ["O", "8f", 0.1946, 0.1735, 0.6656]], "relaxed_in": "r²SCAN+U (U = 2.3 eV on Co and 1.4 eV on Ti)", "starting_structure": "a calculated one from the Open Quantum Materials Database"}, "ground_state": {"method": "r²SCAN+U", "program": "dft", "energy_above_hull_meV_per_atom": 25, "band_gap_eV": 2.26, "magnetic_order": "antiferromagnetic"}, "notes_on_the_results": {"notes": ["The remaining notes are on the crystal's structure and ground state.", "The crystal lies 25 meV per atom above another structure of this formula, one from the Materials Project in space group Cmcm."]}, "run_times": {"this_property": ["HSE06 single point with band energies (32 atoms, 24 k-points, bands at 6 k-points, spin-polarised): 2.7 min on 16 vCPUs (AMD EPYC)."]}}